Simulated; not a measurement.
{"material": "amorphous Al₆₂Si₃₈ oxynitride with 50% N", "nominal_atomic_percent": {"Al": 26.36, "N": 28.74, "O": 28.74, "Si": 16.16}, "how_its_cells_were_made": "The learned potential PET-MAD-S 1.6 cooled 6 melts of about 100 atoms (starting temperature 3700 to 4000 K) at 82 to 88 K/ps, with its pressure corrected to DFT's, to 45% of their starting temperature, and then to 300 K in a few ps. VASP, in r²SCAN+rVV10 without spin, then relaxed each glass's atoms and volume at 0 K. Springs kept the hot anions from pairing. So fast a quench leaves more disorder than a real glass has, and the composition may really crystallise or unmix.", "cell": "Number 1 of 6. One cell's values scatter about the glass's.", "atoms_in_the_cell": {"Al": 27, "N": 29, "O": 29, "Si": 16}, "structure": {"method": "A learned potential's quench, last relaxed in r²SCAN+rVV10 by our DFT code.", "cubic_cell_side_angstrom": 10.313, "positions_angstrom": {"Al": [[2.45, 8.52, 1.87], [7.06, 1.7, 2.94], [8.88, 4.95, 0.83], [1.5, 7.6, 4.93], [6.77, 6.96, 9.79], [9.71, 7.68, 10.25], [3.97, 6.41, 0.81], [8.4, 9.58, 1.8], [5.31, 1.4, 9.23], [5.45, 4.95, 7.73], [2.13, 4.05, 6.83], [10.13, 0.11, 9.02], [9.64, 9.51, 5.9], [3.29, 3.73, 9.22], [2.26, 8.56, 9.0], [7.48, 7.78, 4.01], [8.29, 1.91, 0.41], [9.92, 6.85, 2.7], [3.74, 9.11, 6.17], [3.22, 1.32, 5.22], [3.7, 6.59, 6.9], [8.19, 1.58, 7.69], [8.04, 4.7, 7.81], [4.35, 2.52, 1.37], [6.59, 8.13, 7.05], [4.28, 6.91, 3.89], [5.08, 9.72, 3.35]], "N": [[6.79, 9.32, 0.91], [7.04, 1.45, 6.32], [3.66, 4.84, 7.65], [6.65, 5.2, 9.05], [4.96, 3.13, 10.01], [7.33, 3.2, 4.04], [4.93, 5.29, 4.45], [4.66, 2.6, 5.17], [0.05, 4.65, 10.06], [0.55, 6.91, 1.19], [2.48, 2.13, 0.92], [4.09, 9.44, 1.91], [1.68, 0.14, 9.11], [6.62, 0.2, 3.92], [9.17, 9.42, 10.2], [7.69, 3.6, 0.67], [0.29, 8.02, 6.24], [1.04, 10.15, 1.66], [1.66, 3.02, 8.49], [0.75, 7.21, 8.92], [6.66, 4.18, 6.51], [3.25, 7.46, 5.33], [5.66, 6.6, 6.73], [7.65, 6.03, 4.65], [10.11, 1.75, 10.06], [8.84, 8.26, 2.96], [7.3, 1.05, 9.26], [3.6, 3.46, 2.75], [7.22, 8.34, 8.65]], "O": [[5.17, 7.54, 0.06], [8.31, 6.59, 0.3], [3.9, 1.87, 8.22], [5.4, 5.3, 1.1], [3.33, 6.86, 2.42], [5.72, 7.99, 3.83], [9.04, 3.18, 8.09], [8.98, 6.09, 7.49], [2.71, 0.15, 6.69], [8.44, 1.07, 1.96], [9.46, 0.32, 7.38], [0.93, 3.69, 2.81], [9.78, 4.2, 4.86], [2.36, 4.33, 4.91], [0.8, 6.23, 3.94], [5.55, 9.47, 6.45], [4.77, 10.13, 9.66], [2.11, 2.3, 6.3], [10.2, 0.12, 4.52], [3.92, 10.12, 4.64], [2.0, 1.38, 3.65], [1.15, 5.52, 6.81], [2.75, 7.91, 0.21], [2.73, 5.28, 10.26], [5.74, 1.67, 1.83], [9.01, 5.21, 2.61], [1.64, 8.79, 3.59], [7.81, 8.96, 5.76], [3.41, 8.12, 7.77]], "Si": [[0.89, 4.6, 4.17], [1.37, 0.95, 0.43], [6.37, 2.79, 5.46], [0.14, 3.22, 9.19], [8.36, 4.58, 4.03], [1.18, 5.96, 10.23], [2.38, 1.4, 7.79], [6.21, 4.25, 0.16], [7.49, 9.62, 9.69], [0.99, 10.3, 3.34], [6.69, 10.31, 5.54], [6.25, 5.59, 5.46], [0.16, 6.71, 7.33], [2.16, 2.67, 2.51], [4.03, 3.92, 4.28], [5.11, 9.17, 0.62]]}}, "density": {"method": "The volume that VASP's r²SCAN+rVV10 gave after the learned potential's quench.", "known_error": "It was 4% from the measured density (root mean square) in 45 oxide glasses and dense films.", "g_per_cm3": 3.1}, "thermal_conductivity": {"method": "Calculated by the harmonic theory of Allen and Feldman, in r²SCAN+rVV10 without spin, by our plane-wave PAW DFT code. That relaxed the cell's atoms again at its volume, to 0.003 eV/Å, and found its force constants by perturbation theory, at 500 eV and Γ. They were interpolated to 4×4×4 wavevectors, with the long-ranged forces of the Born charges. A mode's diffusivity sums its couplings to the others by the heat flux, and we gave that sum's delta function a Gaussian's standard deviation of 1.6 meV, which is four spacings of the lower half of the modes. The modes have Bose–Einstein statistics, and the structure is frozen at every temperature. Anharmonicity, the long free paths of sound waves, any electrons' heat and a film's interfaces are left out.", "known_error": "It usually reads low, and it failed its check on films. For about 55 bulk oxide glasses at room temperature, it gave a median 0.8 of the measured value, and 0.65 to 1.1 for eight in ten. About a quarter of those were measured as diffusivities, which we multiplied by our own heat capacities. For 19 oxide and nitride films the median was 0.8 too, but that range was 0.5 to 1.6, and it predicted the changes between one laboratory's films no better than assuming none. In–Zn and In–Ga–Zn oxides read 0.45 to 0.75, and no oxide of Hf or Zr could be checked. Other temperatures are nearly unchecked, and the cold values can be much lower still, as Si₃N₄'s was at 100 K.", "cautions": ["Some of these results are doubtful; see the notes after them."], "at_300_k_w_per_m_k": 1.43, "along_x_y_and_z_at_300_k_w_per_m_k": [1.39, 1.59, 1.3], "by_temperature_w_per_m_k": {"100 K": 0.527, "150 K": 0.85, "200 K": 1.1, "250 K": 1.29, "300 K": 1.43, "400 K": 1.61, "500 K": 1.72, "600 K": 1.78}, "notes_on_the_results": {"cautions": ["In this cell, halving or doubling the Gaussian changes the value at 100 K by 14%."]}}, "dielectric_response": {"method": "Perturbation theory in r²SCAN+rVV10 by our DFT code, on a shifted 2×2×2 mesh, with the ions' part from the harmonic modes at Γ. One soft mode can dominate that part in a cell.", "known_error": "These weren't themselves checked against measurements. In 356 oxide cells both constants were a median 2% above those of a method in VASP, whose static constant erred by about 25% against measured oxides. That one was 1.6 to 1.8 times too high for five of nine films with much La or Zr, and only 0.4 to 0.6 of the four highest measured constants, those of Nb₂O₅, SrTa₂O₆, LaLuO₃ and a bismuth borate.", "electronic_dielectric_constant": 3.48, "static_dielectric_constant": 9.34, "mean_born_charges_e": {"Al": 2.78, "N": -2.33, "O": -2.01, "Si": 3.17}}, "run_times": ["r²SCAN+rVV10 relaxation, perturbation theory with a field and Allen–Feldman sums in our DFT code (101 atoms): 356 s on 16 vCPUs (AMD EPYC)."]}